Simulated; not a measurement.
{"formula": "Co2Pd3", "space_group": "R-3m", "property": "electric field gradients and quadrupole couplings", "method": {"name": "r²SCAN", "program": "our DFT code", "known_error": "In our tests on 74 crystals, none a known magnet or with a U, 83 quadrupole couplings lay typically 10% from the measured ones, but small ones can be far off, and in four salts with nearly degenerate d orbitals Fe's Mössbauer splittings were mostly 1.6 to 3 times too large."}, "notes": ["The gradients are for atoms at rest. Vzz is the tensor's principal value of largest size. A coupling is the size of eQVzz/h, for the isotope's tabulated quadrupole moment Q (Stone, IAEA, INDC(NDS)-0833, 2021). A site's number counts its element's sites in the structure's order.", "The gradients are those of the magnetic state, whose order, uneven filling of the orbitals or slight distortion can give a site a gradient or an asymmetry that the structure's symmetry forbids. Where it makes a site's atoms differ, the largest is given. An NQR line leaves out the hyperfine field of that order, which would split it.", "The remaining notes are on the crystal's structure and ground state.", "r²SCAN puts the magnetic metals Cr, Fe and Co too low in energy beside many of their compounds, so one that has been made can seem unstable, most of all where that element is among its competing phases.", "r²SCAN can give a metal moments that are too large, or that the real one lacks, and can choose the wrong order."], "caution": "Some of these results are doubtful; see the notes after them.", "structure": {"cell": {"a": 2.692, "c": 32.246}, "sites": [["Co", "6c", 0, 0, 0.1959], ["Pd", "3a", 0, 0, 0], ["Pd", "6c", 0, 0, 0.406]], "relaxed_in": "r²SCAN", "starting_structure": "a calculated one from the Alexandria database"}, "values": {"sites": {"Co": {"Vzz_1e21_V_per_m2": -2.92, "asymmetry": 0.0, "Vzz_axis": "along c", "isotope": "59Co", "quadrupole_coupling_size_MHz": 29.7, "highest_NQR_line_MHz": 6.36}, "Pd1": {"Vzz_1e21_V_per_m2": -2.13, "asymmetry": 0.0, "isotope": "105Pd", "quadrupole_coupling_size_MHz": 34.1, "highest_NQR_line_MHz": 10.2}, "Pd2": {"Vzz_1e21_V_per_m2": 3.5, "asymmetry": 0.0, "isotope": "105Pd", "quadrupole_coupling_size_MHz": 55.9, "highest_NQR_line_MHz": 16.8}}}, "ground_state": {"method": "r²SCAN", "program": "our DFT code", "energy_above_hull_meV_per_atom": 74, "magnetic_order": "ferromagnetic"}, "notes_on_the_results": {"notes": ["By Löwdin's projections, Co's d orbitals hold 7.67 electrons, and dxy + dx²−y² − (dxz + dyz)/2 − dz² is −0.03, with z along the axis of Vzz. These counts move charge from anions to cations, so they compare only between sites with like neighbours, and to about 0.03 electron. A positive imbalance makes Vzz more positive, but uneven p orbitals, which aren't counted, often outweigh it.", "The gradient at Pd1 and Pd2 is what is left of large parts that cancel. In our repeats of gradients over 0.3 × 10²¹ V/m² that passed our other checks, our DFT code's and VASP's sizes differed by over a quarter at 3 of 36 sites of Pd and 12 of 55 of Pt.", "At Pd1 and Pd2, a coarser mesh of k-points may change the gradient by up to a quarter, or by 0.04 × 10²¹ V/m² where it is small."]}, "run_times": {"this_property": ["Our DFT code, r²SCAN single point with electric field gradients, 2 runs (5 atoms, spin-polarised): 32 s (3,125 k-points) and 77 s (6,534 k-points) on 16 vCPUs (AMD EPYC).", "Our DFT code, r²SCAN single point (5 atoms, 1,568 k-points, spin-polarised): 67 s on 4 vCPUs (AMD EPYC).", "Together these used 34 vCPU-minutes."]}}